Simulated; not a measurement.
{"formula": "Y2MgSe4", "space_group": "Fd-3m", "property": "Bader charges", "method": {"name": "r²SCAN+rVV10, with Bader's analysis of the density", "program": "our DFT code", "known_error": "In our tests on over 100 crystals, our DFT code's and VASP's mean charges of an element differed by 0.01 e in the median, and by about 0.3 e at most, in perchlorates, where our DFT code's match a calculation with all the electrons."}, "notes": ["A Bader charge is not an oxidation state: in a salt it's usually smaller, and in an alloy it also counts how the atoms share the space.", "Our own script averages the atoms' charges, and gives any maximum of the density on a bond between two like atoms of a non-metal or metalloid to those atoms.", "The remaining notes are on the crystal's structure and ground state.", "The gap in r²SCAN+rVV10 is typically 20 to 30% too narrow, by our tests."], "structure": {"origin_choice": 2, "cell": {"a": 11.588}, "sites": [["Y", "16c", 0, 0, 0], ["Mg", "8b", 0.375, 0.375, 0.375], ["Se", "32e", 0.2459, 0.2459, 0.2459]], "relaxed_in": "r²SCAN+rVV10", "starting_structure": "a calculated one from the Materials Project"}, "values": {"mean_charges_e": {"Y": 1.98, "Mg": 1.66, "Se": -1.41}, "mean_basin_volumes_Å3": {"Y": 15.0, "Mg": 7.2, "Se": 39.3}}, "ground_state": {"method": "r²SCAN+rVV10", "program": "our DFT code", "energy_above_hull_meV_per_atom": 7, "magnetic_order": "none"}, "run_times": {"this_property": ["Our DFT code, r²SCAN+rVV10 single point with Bader charges (14 atoms, 5×5×5 k-mesh): 24 s on 4 vCPUs (AMD EPYC)."]}}